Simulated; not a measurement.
{"formula": "LiInO2", "space_group": "I4_1/amd", "property": "electric field gradients and quadrupole couplings", "method": {"name": "r²SCAN", "program": "dft", "known_error": "In our tests on 74 crystals, 83 quadrupole couplings of various elements lay typically 10% from the measured ones, and within 25% four times in five, though small ones can be far off."}, "notes": ["The gradients are for atoms at rest. Vzz is the tensor's principal value of largest size. A coupling is the size of eQVzz/h, for the isotope's tabulated quadrupole moment Q (Stone, IAEA, INDC(NDS)-0833, 2021).", "Spin–orbit coupling is left out, which can move the gradients at and beside In. In our tests it moved some heavy elements' by next to nothing, and Bi's in Bi₂Se₃ by over half.", "The remaining notes are on the crystal's structure and ground state.", "The gap in r²SCAN is typically 20 to 30% too narrow, by our tests."], "values": {"sites": {"Li": {"Vzz_1e21_V_per_m2": 0.181, "asymmetry": 0.0, "isotope": "7Li", "quadrupole_coupling_size_MHz": 0.175, "highest_NQR_line_MHz": 0.088}, "In": {"Vzz_1e21_V_per_m2": -1.26, "asymmetry": 0.0, "Vzz_axis": "along c (towards a neighbouring O)", "isotope": "115In", "quadrupole_coupling_size_MHz": 23.5, "highest_NQR_line_MHz": 3.91}, "O": {"Vzz_1e21_V_per_m2": -5.35, "asymmetry": 0.65, "isotope": "17O", "quadrupole_coupling_size_MHz": 3.31, "highest_NQR_line_MHz": 0.928}}}, "structure": {"origin_choice": 2, "cell": {"a": 4.325, "c": 9.319}, "sites": [["Li", "4a", 0, 0.75, 0.125], ["In", "4b", 0, 0.25, 0.375], ["O", "8e", 0, 0.25, 0.141]], "relaxed_in": "r²SCAN", "starting_structure": "a calculated one from the Materials Project"}, "ground_state": {"method": "r²SCAN", "program": "dft", "energy_above_hull_meV_per_atom": 0, "magnetic_order": "none"}, "notes_on_the_results": {"notes": ["By Löwdin's projections, In's p orbital along the axis of Vzz holds 0.41 electrons, and the two across it 0.42 each on average. These counts move charge from anions to cations, so they compare only between sites with like neighbours, and to about 0.03 electron. In our tests an imbalance of under 0.2 electron followed the gradient poorly."]}, "run_times": {"this_property": ["r²SCAN single point with electric field gradients (8 atoms, 432 k-points): 5 s on 4 vCPUs (AMD EPYC).", "r²SCAN single point (8 atoms, 432 k-points): 5 s on 4 vCPUs (Intel Xeon).", "Together these used 40 vCPU-seconds."]}}